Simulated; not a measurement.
{"formula": "La3Ga", "space_group": "Pm-3m", "property": "orbital make-up of the electronic states", "method": {"name": "r²SCAN, with Löwdin's projections of the states", "program": "our DFT code", "known_error": "In our tests on 61 crystals, our DFT code and VASP agreed within 0.05 eV on a centre and 1 point on a share nine times in ten, but another choice of orbitals often changes a share by 10 to 60% of itself, and typically moves a centre by 0.1 eV, or by 0.3 for an early metal's d and 0.7 for a metal's p."}, "notes": ["Our DFT code projects the states on free atoms' orbitals, made orthogonal by Löwdin's method, and our own script averages over energy, so counts and shares are approximate.", "A shell's centre is the mean energy of the middle 80% of its filled states, over all its element's atoms, and its marks are the means around their 10% and 90% points. Its count includes its share of the bonds, so a formally empty shell has one too.", "Energies are from the Fermi level, and states are counted down to −12 eV, or −17 for La 5d, Ga 4s and Ga 4p. A shell may have gaps between its marks, so its centre is a mean and needn't be a level. Weight in a distant band can pull a mark far out, and the centre too.", "Densities of states are of both spins, and are converged to about 5%, except beside narrow peaks and in dips. Those at the Fermi level are averaged over about 0.1 eV, so beside a steep edge they take in its tail.", "The rest of the states lies in shells that aren't named, such as most elements' outer s, or in no orbital, as between the atoms. Most metals' empty p shells aren't projected on, so their neighbours' counts and shares take in part of that weight.", "The d shell of La is wide enough to take in part of the neighbours' states, so its weight in the filled states and at the Fermi level can be too high.", "The f shell of La is empty in the free atom, so its count is mixed in from other states, and its weight in the filled states and at the Fermi level depends much on the projection.", "The remaining notes are on the crystal's structure and ground state.", "A real form can lie above another if it is made at high pressure or temperature. DFT can also misrank two forms, as r²SCAN puts rutile above anatase, and hcp Co above bcc."], "structure": {"cell": {"a": 4.933}, "sites": [["La", "3c", 0, 0.5, 0.5], ["Ga", "1a", 0, 0, 0]], "relaxed_in": "r²SCAN", "starting_structure": "a calculated one from the Materials Project"}, "values": {"filled_shells": {"La 5d": {"electrons_per_atom": 2.3, "centre_eV": -1.1, "lower_mark_eV": -3.6, "upper_mark_eV": -0.2}, "La 4f": {"electrons_per_atom": 0.1, "centre_eV": -0.8, "lower_mark_eV": -2.3, "upper_mark_eV": -0.1}, "Ga 4s": {"electrons_per_atom": 1.2, "centre_eV": -5.64, "lower_mark_eV": -6.0, "upper_mark_eV": -5.0}, "Ga 4p": {"electrons_per_atom": 2.1, "centre_eV": -1.21, "lower_mark_eV": -2.0, "upper_mark_eV": -0.4}}, "states_at_the_fermi_level_per_eV_per_atom": 1.44, "mean_states_per_eV_per_atom_in_ranges_from_the_fermi_level": {"−1.5 to 0 eV": 1.25, "−0.3 to 0 eV": 0.97, "0 to 0.3 eV": 1.33, "0 to 1.5 eV": 1.38}, "shares_at_the_fermi_level_percent": {"La 5d": 73, "Ga 4p": 13, "La 4f": 9, "the rest": 6}, "states_at_the_fermi_level_per_eV_per_atom_of_its_element": {"La 5d": 1.39, "La 4f": 0.17, "Ga 4s": 0.009, "Ga 4p": 0.73}}, "ground_state": {"method": "r²SCAN", "program": "our DFT code", "energy_above_hull_meV_per_atom": 72, "magnetic_order": "none"}, "notes_on_the_results": {"notes": ["Within 1.5 eV of the Fermi level the density of states, per eV and atom and averaged over about 0.1 eV, is highest (2.22) at +1.15 eV. It stays above half of that from +0.83 to +1.43 eV. Within 1.5 eV of the Fermi level it is lowest (0.74) at −0.25 eV.", "The remaining notes are on the crystal's structure and ground state.", "The crystal lies 72 meV per atom above another structure of this formula, one from our own calculations in space group P2_1/c."]}, "run_times": {"this_property": ["Our DFT code, r²SCAN single point with density of states (4 atoms, 7×7×7 k-mesh, 13×13×13 k-mesh for the density of states): 10 s on 4 vCPUs (AMD EPYC)."]}}